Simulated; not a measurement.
{"series": "Defects on Ge's site in Ge, at a charge of +2, as scatterers of heat", "what_changes": "the guest", "about": "These values are gathered from the members' own records, and the series may have further members that aren't given here. A pair of members is compared in the methods that have both. The methods disagree on it if two put it in opposite orders, each by more than any stated margin, and it's otherwise too close to tell if one is within that margin. Signs are counted likewise. A percentage is null where the mean size is within the margin. Agreement between methods doesn't show that they're right.", "quantities": [{"quantity": "the thermal resistivity that 1e20 defects per cm³ add at 300 K, in m K/kW", "methods_and_checks": ["Each value is from VASP's force constants in that method, our T-matrix for one defect, and phono3py's Boltzmann equation, with our own sum over the three lowest branches. HSE06 and PBEsol take part of their force constants from r²SCAN, so the three aren't independent. Scattering by free carriers is left out, and for dopants that give them the measured added resistivity is typically four times r²SCAN's. For other impurities r²SCAN's is typically off by a factor of 1.6, either way. Both missed our pass mark of 1.5. Defects nearly always lower the conductivity, so the tally of signs says little here."], "members": [{"member": "S", "note": "It's rough in PBEsol, for a reason that its own record gives.", "r²SCAN": 5.81, "HSE06": 5.23, "PBEsol": 5.53}, {"member": "Te", "r²SCAN": 7.01, "HSE06": 6.36, "PBEsol": 7.39}], "agreement": {"all methods": {"on_each_member's_sign": {"agree": 2, "disagree": 0}, "on_each_pair's_order": {"agree": 1, "disagree": 0}}, "HSE06 against r²SCAN": {"on_each_member's_sign": {"agree": 2, "disagree": 0}, "on_each_pair's_order": {"agree": 1, "disagree": 0}, "mean_difference": -0.615, "mean_absolute_difference_as_percent_of_the_mean_size": 9.6, "mean_absolute_difference_in_changes_between_members_as_percent_of_their_mean_size": 5.8}, "PBEsol against r²SCAN": {"on_each_member's_sign": {"agree": 2, "disagree": 0}, "on_each_pair's_order": {"agree": 1, "disagree": 0}, "mean_difference": 0.05, "mean_absolute_difference_as_percent_of_the_mean_size": 5.1, "mean_absolute_difference_in_changes_between_members_as_percent_of_their_mean_size": 55.0}}}, {"quantity": "the fall in the conductivity, as a mean over directions, at 300 K with 1e20 defects per cm³, in per cent", "methods_and_checks": ["Each value is from VASP's force constants in that method, our T-matrix for one defect, and phono3py's Boltzmann equation, with our own sum over the three lowest branches. HSE06 and PBEsol take part of their force constants from r²SCAN, so the three aren't independent. Scattering by free carriers is left out, and for dopants that give them the measured added resistivity is typically four times r²SCAN's. For other impurities r²SCAN's is typically off by a factor of 1.6, either way. Both missed our pass mark of 1.5. Defects nearly always lower the conductivity, so the tally of signs says little here."], "members": [{"member": "S", "note": "It's rough in PBEsol, for a reason that its own record gives.", "r²SCAN": 25.2, "HSE06": 25.0, "PBEsol": 21.1}, {"member": "Te", "r²SCAN": 28.9, "HSE06": 28.8, "PBEsol": 26.3}], "agreement": {"margin": 1.0, "all methods": {"on_each_member's_sign": {"agree": 2, "disagree": 0}, "on_each_pair's_order": {"agree": 1, "disagree": 0}}, "HSE06 against r²SCAN": {"on_each_member's_sign": {"agree": 2, "disagree": 0}, "on_each_pair's_order": {"agree": 1, "disagree": 0}, "mean_difference": -0.15, "mean_absolute_difference_as_percent_of_the_mean_size": 0.6, "mean_absolute_difference_in_changes_between_members_as_percent_of_their_mean_size": 2.7}, "PBEsol against r²SCAN": {"on_each_member's_sign": {"agree": 2, "disagree": 0}, "on_each_pair's_order": {"agree": 1, "disagree": 0}, "mean_difference": -3.35, "mean_absolute_difference_as_percent_of_the_mean_size": 12.4, "mean_absolute_difference_in_changes_between_members_as_percent_of_their_mean_size": 40.5}}}, {"quantity": "the guest's mean stiffness against being moved alone, as a change in per cent from that of the atom that it replaces", "methods_and_checks": ["Each value is from VASP's force constants in that method, our T-matrix for one defect, and phono3py's Boltzmann equation, with our own sum over the three lowest branches. HSE06 and PBEsol take part of their force constants from r²SCAN, so the three aren't independent. Scattering by free carriers is left out, and for dopants that give them the measured added resistivity is typically four times r²SCAN's. For other impurities r²SCAN's is typically off by a factor of 1.6, either way. Both missed our pass mark of 1.5."], "members": [{"member": "S", "note": "It's rough in PBEsol, for a reason that its own record gives.", "r²SCAN": -57.0, "HSE06": -53.0, "PBEsol": -55.0}, {"member": "Te", "r²SCAN": -33.0, "HSE06": -31.0, "PBEsol": -33.0}], "agreement": {"margin": 2.0, "all methods": {"on_each_member's_sign": {"agree": 2, "disagree": 0}, "on_each_pair's_order": {"agree": 1, "disagree": 0}}, "HSE06 against r²SCAN": {"on_each_member's_sign": {"agree": 2, "disagree": 0}, "on_each_pair's_order": {"agree": 1, "disagree": 0}, "mean_difference": 3.0, "mean_absolute_difference_as_percent_of_the_mean_size": 6.7, "mean_absolute_difference_in_changes_between_members_as_percent_of_their_mean_size": 8.3}, "PBEsol against r²SCAN": {"on_each_member's_sign": {"agree": 2, "disagree": 0}, "on_each_pair's_order": {"agree": 1, "disagree": 0}, "mean_difference": 1.0, "mean_absolute_difference_as_percent_of_the_mean_size": 2.2, "mean_absolute_difference_in_changes_between_members_as_percent_of_their_mean_size": 8.3}}}]}